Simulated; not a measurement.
{"formula": "SrMgAu2Ge", "space_group": "Imm2", "property": "electric field gradients and quadrupole couplings", "method": {"name": "r²SCAN", "program": "dft", "known_error": "These runs use's own PAW data, which differ from the ground state's."}, "notes": ["The gradients are for atoms at rest. Vzz is the tensor's principal value of largest size. A coupling is the size of eQVzz/h, for the isotope's tabulated quadrupole moment Q (Stone, IAEA, INDC(NDS)-0833, 2021). A site's number counts its element's sites in the structure's order.", "Spin–orbit coupling is left out, which can move the gradients at and beside Au. In our tests it moved some heavy elements' by next to nothing, and Bi's in Bi₂Se₃ by over half."], "caution": "Some of these results are doubtful; see the notes after them.", "structure": {"cell": {"a": 4.161, "b": 4.473, "c": 11.928}, "sites": [["Sr", "2a", 0, 0, 0], ["Mg", "2b", 0, 0.5, 0.2517], ["Au", "2a", 0, 0, 0.6017], ["Au", "2b", 0, 0.5, 0.7572], ["Ge", "2a", 0, 0, 0.3863]], "relaxed_in": "r²SCAN", "starting_structure": "a calculated one from the Alexandria database"}, "values": {"sites": {"Sr": {"Vzz_1e21_V_per_m2": 3.38, "asymmetry": 0.04, "isotope": "87Sr", "quadrupole_coupling_size_MHz": 25.0, "highest_NQR_line_MHz": 4.16}, "Mg": {"Vzz_1e21_V_per_m2": 0.41, "asymmetry": 0.72, "isotope": "25Mg", "quadrupole_coupling_size_MHz": 1.99, "highest_NQR_line_MHz": 0.551}, "Au1": {"Vzz_1e21_V_per_m2": 24.5, "asymmetry": 0.77, "Vzz_axis": "along a", "isotope": "197Au", "quadrupole_coupling_size_MHz": 324, "highest_NQR_line_MHz": 177}, "Au2": {"Vzz_1e21_V_per_m2": -3.44, "asymmetry": 0.4, "Vzz_axis": "along c", "isotope": "197Au", "quadrupole_coupling_size_MHz": 45.5, "highest_NQR_line_MHz": 23.4}, "Ge": {"Vzz_1e21_V_per_m2": -10.6, "asymmetry": 0.26, "isotope": "73Ge", "quadrupole_coupling_size_MHz": 50.1, "highest_NQR_line_MHz": 8.3}}}, "ground_state": {"method": "r²SCAN", "program": "dft", "energy_above_hull_meV_per_atom": 87, "magnetic_order": "none"}, "notes_on_the_results": {"notes": ["By Löwdin's projections in the DFT code, Au1's d orbitals hold 9.72 electrons, and dxy + dx²−y² − (dxz + dyz)/2 − dz² is −0.01, with z along the axis of Vzz; Au2's d orbitals hold 9.69 electrons, and dxy + dx²−y² − (dxz + dyz)/2 − dz² is +0.03, with z along the axis of Vzz. These counts move charge from anions to cations, so they compare only between sites with like neighbours, and to about 0.03 electron. A positive imbalance makes Vzz more positive, but uneven p orbitals, which aren't counted, often outweigh it.", "The gradient at Au1 and Au2 is less sure than the known error says. Those of linear gold(I) were 11 to 38% too small, and those of square-planar gold(III) up to 1.9 mm/s off, most of all where the measured one is near zero.", "At Sr, Mg and Ge, a coarser mesh of k-points may change the gradient by up to a quarter, or by 0.04 × 10²¹ V/m² where it is small."]}, "run_times": {"this_property": ["r²SCAN single point with electric field gradients (5 atoms, 3,840 k-points): 3.6 min on 4 vCPUs (Intel Xeon).", "r²SCAN single point with electric field gradients on a coarser k-mesh as a check (5 atoms, 1,920 k-points): 29 s on 4 vCPUs (Intel Xeon).", "r²SCAN single point (5 atoms, 864 k-points): 40 s on 4 vCPUs (AMD EPYC).", "Together these used 19 vCPU-minutes."]}}